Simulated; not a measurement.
{"formula": "Ra2CdSb2", "space_group": "Ibam", "property": "relaxed structure and formation energy", "method": {"name": "r²SCAN+rVV10", "program": "dft", "known_error": "On compounds with a large volume per atom in our tests, it missed measured formation enthalpies by 0.06 eV per atom and volumes by 1.7% on average."}, "notes": ["A learned potential took the relaxation's first steps, and DFT finished it. No distortion of lower symmetry was looked for, except any that an order of spins or orbitals brings, so the crystal may be unstable against one.", "The values with spin–orbit coupling rest on a further run, with no atom moved. All the others leave it out.", "The hull is built from a list of measured and predicted phases of these elements, in the same method. Most of those were relaxed by a learned potential and then loosely by DFT, which in a few left the potential's cell as it was.", "The formation energy is relative to bcc Ra, hcp Cd and rhombohedral Sb.", "Nearly all the compounds of Ra from which the hull is built are copies of like elements' compounds, so a missing competing phase is likelier than usual.", "Radium has no stable isotope, so this crystal is radioactive.", "Without spin–orbit coupling, a narrow gap in r²SCAN+rVV10 of a compound of Sb, Te, Hg or Tl can be too wide as well as too narrow.", "With spin–orbit coupling a gap in r²SCAN+rVV10 is usually too narrow, so it needn't be nearer the real one than the gap without."], "values": {"formation_energy_eV_per_atom": -0.974, "energy_above_hull_meV_per_atom": 0, "cohesive_energy_eV_per_atom": 3.03, "band_gap_eV": 0.8, "gap_is_direct": false, "least_direct_gap_eV": 0.88, "density_g_per_cm3": 6.69, "volume_Å3_per_atom": 40.13, "magnetic_order": "none", "formation_energy_with_spin_orbit_eV_per_atom": -0.976, "band_gap_with_spin_orbit_eV": 0.59, "least_direct_gap_with_spin_orbit_eV": 0.7, "dimensions_of_bonding": 3, "is_polar": false, "nearest_neighbours_Å": {"Cd–Sb": 2.93, "Ra–Cd": 3.55}, "neighbours": {"Ra": "2 Cd at 3.55 Å and 6 Sb at 3.65 to 3.89 Å", "Cd": "4 Sb at 2.93 Å and 4 Ra at 3.55 Å", "Sb": "2 Cd at 2.93 Å (77° apart) and 6 Ra at 3.65 to 3.89 Å"}, "shortest_distances_of_other_pairs_Å": {"Cd–Cd": 3.63}, "lowest_mixture_of_other_formulas": [{"formula": "Ra11Cd6Sb12", "space_group": "C2/m", "share_of_atoms": 0.67, "formation_energy_eV_per_atom": -0.935, "structure_is_by_analogy": true}, {"formula": "Ra21Cd4Sb18", "space_group": "Cmce", "share_of_atoms": 0.293, "formation_energy_eV_per_atom": -1.088, "structure_is_by_analogy": true}, {"formula": "RaCd13", "space_group": "Fm-3c", "share_of_atoms": 0.037, "formation_energy_eV_per_atom": -0.172, "structure_is_by_analogy": true}], "energy_above_that_mixture_meV_per_atom": -22}, "structure": {"cell": {"a": 7.516, "b": 14.709, "c": 7.26}, "sites": [["Ra", "8j", 0.1975, 0.3613, 0], ["Cd", "4a", 0, 0, 0.25], ["Sb", "8j", 0.212, 0.113, 0]], "relaxed_in": "r²SCAN+rVV10", "before_relaxation": {"source": "a guess, made by putting other elements into another crystal's structure, with its cell estimated from like compounds, by learned potentials and a fit to DFT's volumes", "space_group": "Ibam", "cell": {"a": 7.61, "b": 14.671, "c": 7.415}, "sites": [["Ra", "8j", 0.1874, 0.3611, 0], ["Cd", "4a", 0, 0, 0.25], ["Sb", "8j", 0.206, 0.1111, 0]]}}, "notes_on_the_results": {"notes": ["Another structure of this formula, one built by analogy with a form of Ba₂CdAs₂, in space group Cmc2_1, lies 13 meV per atom above the crystal.", "The relaxed crystal is itself among the listed phases, one built by analogy with a form of Ba₂ZnSb₂.", "No moments survive from a start with parallel spins.", "The band gap is indirect, from Γ to a point near k = (0, 1, 0.2). The least direct gap lies at a point near k = (0, 1, 0.14). Here k is in the reciprocal axes of the conventional cell."]}, "run_times": {"relaxation_and_ground_state": ["The learned potential PET-MAD, first guess at the structure, which DFT may not use (10 atoms): 13 s on 4 vCPUs (Intel Xeon).", "r²SCAN+rVV10 single point, 3 runs (10 atoms): from 65 s (32 k-points) to 1.7 min (3×3×3 k-mesh, spin-polarised) on 4 vCPUs (Intel Xeon), summing to 4.0 min.", "r²SCAN+rVV10 relaxation, 2 runs (10 atoms): 23 s (96 k-points, 2 steps) and 84 s (48 k-points, 8 steps) on 16 vCPUs (Intel Xeon).", "r²SCAN+rVV10 single point with band energies (10 atoms, 72 k-points, bands at 76 k-points): 29 s on 16 vCPUs (Intel Xeon).", "r²SCAN+rVV10 single point with band energies (10 atoms, 72 k-points, bands at 16 k-points): 90 s on 4 vCPUs (Intel Xeon).", "r²SCAN+rVV10+SOC single point with band energies, 2 runs (10 atoms, 32 k-points): 42 s (bands at 12 k-points) and 9.0 min (with a search for the band edges over many further k-points) on 16 vCPUs.", "Together these used 3.6 vCPU-hours."]}}